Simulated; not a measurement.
{"formula": "CuNb2Te4", "space_group": "C2/m", "property": "electric field gradients and quadrupole couplings", "method": {"name": "r²SCAN", "program": "dft", "known_error": "In our tests on 74 crystals, 83 quadrupole couplings of various elements lay typically 10% from the measured ones, and within 25% four times in five, though small ones can be far off."}, "notes": ["The gradients are for atoms at rest. Vzz is the tensor's principal value of largest size. A coupling is the size of eQVzz/h, for the isotope's tabulated quadrupole moment Q (Stone, IAEA, INDC(NDS)-0833, 2021). A site's number counts its element's sites in the structure's order.", "Spin–orbit coupling is left out, which can move the gradients at and beside Te. In our tests it moved some heavy elements' by next to nothing, and Bi's in Bi₂Se₃ by over half."], "caution": "Some of these results are doubtful; see the notes after them.", "values": {"sites": {"Cu": {"Vzz_1e21_V_per_m2": 0.43, "asymmetry": 0.56, "Vzz_axis": "along b", "isotope": "63Cu", "quadrupole_coupling_size_MHz": 2.28, "highest_NQR_line_MHz": 1.2}, "Nb": {"Vzz_1e21_V_per_m2": -3.98, "asymmetry": 0.41, "isotope": "93Nb", "quadrupole_coupling_size_MHz": 30.8, "highest_NQR_line_MHz": 5.06}, "Te1": {"Vzz_1e21_V_per_m2": 8.38, "asymmetry": 0.91}, "Te2": {"Vzz_1e21_V_per_m2": -13.3, "asymmetry": 0.51}}}, "structure": {"cell": {"a": 14.921, "b": 3.706, "c": 6.759, "beta": 116.43}, "sites": [["Cu", "2a", 0, 0, 0], ["Nb", "4i", 0.2553, 0, 0.1877], ["Te", "4i", 0.0988, 0, 0.7633], ["Te", "4i", 0.3582, 0, 0.6853]], "relaxed_in": "r²SCAN", "starting_structure": "a calculated one from the Alexandria database"}, "ground_state": {"method": "r²SCAN", "program": "dft", "energy_above_hull_meV_per_atom": 77, "magnetic_order": "none"}, "notes_on_the_results": {"notes": ["By Löwdin's projections, Cu's d orbitals hold 9.79 electrons, and dxy + dx²−y² − (dxz + dyz)/2 − dz² is −0.04, with z along the axis of Vzz. These counts move charge from anions to cations, so they compare only between sites with like neighbours, and to about 0.03 electron. A positive imbalance makes Vzz more positive, but uneven p orbitals, which aren't counted, often outweigh it.", "At Nb, Te1 and Te2, a coarser mesh of k-points may change the gradient by up to a quarter, or by 0.04 × 10²¹ V/m² where it is small.", "Where the asymmetry is near 1, Vzz's sign and axis say little.", "The remaining notes are on the crystal's structure and ground state.", "Another structure of this formula, one from the Materials Project in space group Pm, lies 43 meV per atom below the crystal."]}, "run_times": {"this_property": ["r²SCAN single point with electric field gradients, 2 runs (7 atoms): 37 s (1,296 k-points) and 61 s (2,304 k-points) on 16 vCPUs (Intel Xeon).", "r²SCAN single point (7 atoms, 512 k-points): 84 s on 4 vCPUs (Intel Xeon).", "Together these used 32 vCPU-minutes."]}}